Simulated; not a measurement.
{"material": "Ce(111) on Nb₂C(0001) (anti-CdI₂ structure)", "family": "metal films on conducting carbides and nitrides", "design": {"metal": "Ce(111)", "substrate": "Nb2C(0001)"}, "method": "The DFT code. r²SCAN+rVV10 with PAW at 450 eV, with spin where the film is Fe, Co, Ni or Cr. A film of four planes (six for Ga, Sb and Bi) is strained to share a cell with the ceramic's slab, usually of up to 140 atoms. PET-MAD picks the best of 16 placings, and DFT relaxes the ceramic's upper half and the film's two nearest planes, with the rest of the film rigid. Each material's crystal and surface energy were calculated once beforehand, and aren't among a design's timed runs.", "check_against_measurements": {"summary": "The work of adhesion was compared with published wetting, mostly read at second hand (Samsonov 1980, Xiao 1996, Nicholas 1998, Frage 2002, and others). Nearly all is of liquid drops, whose works were divided by 0.78, the median ratio of the liquids' measured tensions to the calculated surface energies. Only six pairs on these crystals were scored, too few for a verdict. Changes between Ag, Cu, Co and Ni on TiN were 0.89 J/m² off, against 1.68 for predicting none. The one change of substrate was 2.7 J/m² off, against a single doubtful angle for Co on ZrN, so the least change is supported only for a change of metal. On TiN and TiC, Ag, Cu, Co and Sn came out 0.5 to 1.2 J/m² too high. Pairs that reacted in the laboratory or were disputed were left out, though some are allowed here, such as Co on TiC. The angle was not scored, and the height is unchecked. Those six are all on the rock salt structure. Two that were found later, Cu on Mo₂C and Ag on Ti₂SnC, were missed by 0.1 and 0.2 J/m². The second was calculated to wet fully, so its value is just twice silver's surface energy. The other structures are unchecked, as are films of Sb, Bi and compounds.", "properties": {"work of adhesion": {"bar": "missed, with an error in a change of 1.30 J/m² where at most 0.45 was allowed, on 4 independent changes where 8 were needed", "least_change_taken_as_resolved": "1.5 J/m²"}}}, "no_result": "A structure did not settle.", "run_times": ["search of a film's placings with PET-MAD (126 atoms): 87 s on 16 vCPUs (AMD EPYC).", "r²SCAN+rVV10 relaxation of a slab, 8 runs (48 to 126 atoms): 2,894 to 7,373 s each on 16 vCPUs (AMD EPYC, Intel Xeon).", "r²SCAN+rVV10 relaxation of a slab (78 atoms): 122 s on 16 vCPUs (Intel Xeon)."]}